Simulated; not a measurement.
{"formula": "TiMoCo6", "space_group": "Pmm2", "property": "magnetic ground state among collinear orders", "method": {"name": "r²SCAN", "program": "dft", "known_error": "On metals of V to Ni other than oxides and halides in our tests, it told rightly whether a magnet has a net moment or is an antiferromagnet in 82 of 96, made strong magnets' net moments 14% too large on average, and gave moments to 13 of 22 that have no magnetic order. Its competing phases and elements may have used any of our builds. Put on one zero, their energies agreed within 0.13 meV per atom in nine of ten, but about one magnetic run in fifty ended in another state."}, "notes": ["The moments are spins alone, and a site's is that within a sphere whose radius is about 0.4 of its atom's shortest bond.", "A label such as Co1 counts that element's sites, in the structure's order.", "r²SCAN puts the magnetic metals Cr, Fe and Co too low in energy beside many of their compounds, so one that has been made can seem unstable, most of all where that element is among its competing phases.", "Plain r²SCAN's moments in the antiferromagnetic metals that we tested were about right where the measured ones are large, but 1 to 2 μB too high where those are about 2 μB or less. Plain r²SCAN also gives moments, small or large, to many metals that have no magnetic order."], "caution": "Some of these results are doubtful; see the notes after them.", "values": {"magnetic_order": "antiferromagnetic", "kind_of_order_is_decided_in_this_method": true, "net_moment_μB_per_formula_unit": 0.0, "site_moments_μB": {"Ti": [0.1, -0.1], "Mo": [0.11, -0.11], "Co1": [1.44, -1.44], "Co2": [1.38, -1.38], "Co3": [1.72, -1.72], "Co4": [1.69, -1.69]}, "list_of_orders": [{"order": "the ground state's order (spins opposed in none of the Co4–Co4 pairs at 2.37 Å, none of the Co2–Co4 pairs at 2.44 Å, none of the Co3–Co4 pairs at 2.47 Å and all of the Co2–Co4 pairs at 2.73 Å)", "energy_meV_per_magnetic_atom": -11.7}, {"order": "parallel spins on Co1, Co2, Co3 and Co4 with Ti opposed", "energy_meV_per_magnetic_atom": 0}, {"order": "spins opposed in none of the Co4–Co4 pairs at 2.37 Å, none of the Co2–Co4 pairs at 2.44 Å, half of the Co3–Co4 pairs at 2.47 Å and none of the Co2–Co4 pairs at 2.73 Å", "energy_meV_per_magnetic_atom": 59}, {"order": "spins opposed in all of the Co4–Co4 pairs at 2.37 Å, half of the Co2–Co4 pairs at 2.44 Å, none of the Co3–Co4 pairs at 2.47 Å and half of the Co2–Co4 pairs at 2.73 Å", "energy_meV_per_magnetic_atom": 104}]}, "structure": {"cell": {"a": 4.141, "b": 4.978, "c": 4.611}, "sites": [["Ti", "1a", 0, 0, 0], ["Mo", "1d", 0.5, 0.5, 0.2426], ["Co", "1b", 0, 0.5, 0.9368], ["Co", "1c", 0.5, 0, 0.3056], ["Co", "2g", 0, 0.2599, 0.473], ["Co", "2h", 0.5, 0.2395, 0.7679]], "relaxed_in": "r²SCAN", "starting_structure": "a calculated one, made by putting other elements into a structure from the Materials Project or the Crystallography Open Database and relaxing it with the learned potential PET-OMat"}, "ground_state": {"method": "r²SCAN", "program": "dft", "energy_above_hull_meV_per_atom": 95}, "notes_on_the_results": {"notes": ["By their coarse meshes of k-points, the list's energies can be several meV off.", "Spins are parallel out to 2.59 Å, and opposed in all of the Co1–Co3 pairs at 2.75 Å and in all of the Co2–Co4 pairs at 2.75 Å.", "This is the lowest state found from 36 collinear starts. The list's distances and energies, per Co, are from rougher runs with fewer k-points, on the structure relaxed from parallel spins. With the two compared states relaxed and with the full k-points, this state lies 16.5 meV per Co below the state whose large Co spins are parallel. The list leaves out further states, from +78 up."]}}